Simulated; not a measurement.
{"formula": "C15H9I2N", "space_group": "P-1", "property": "electric field gradients and quadrupole couplings", "method": {"name": "r²SCAN+rVV10", "program": "dft", "known_error": "In our tests on 74 crystals, 83 quadrupole couplings of various elements lay typically 10% from the measured ones, and within 25% four times in five, though small ones can be far off."}, "notes": ["The gradients are for atoms at rest. Vzz is the tensor's principal value of largest size. A coupling is the size of eQVzz/h, for the isotope's tabulated quadrupole moment Q (Stone, IAEA, INDC(NDS)-0833, 2021). A site's number counts its element's sites in the structure's order.", "Spin–orbit coupling is left out, which can move the gradients at and beside I. In our tests it moved some heavy elements' by next to nothing, and Bi's in Bi₂Se₃ by over half.", "Our tests had no ²H, and no ¹⁴N in a molecule. Where water or a CH₃, NH₃ or NH₄ group turns, a measured coupling is an average, and can be far smaller.", "The remaining notes are on the crystal's structure and ground state.", "In a crystal of molecules, the gap in r²SCAN+rVV10 was typically 35 to 45% narrower than by G₀W₀ in our tests."], "caution": "Some of these results are doubtful; see the notes after them.", "values": {"sites": {"C1": {"Vzz_1e21_V_per_m2": 1.79, "asymmetry": 0.45}, "C2": {"Vzz_1e21_V_per_m2": 2.28, "asymmetry": 0.36}, "C3": {"Vzz_1e21_V_per_m2": 2.78, "asymmetry": 0.37}, "C4": {"Vzz_1e21_V_per_m2": 3.07, "asymmetry": 0.1}, "C5": {"Vzz_1e21_V_per_m2": -2.88, "asymmetry": 0.24}, "C6": {"Vzz_1e21_V_per_m2": 2.84, "asymmetry": 0.15}, "C7": {"Vzz_1e21_V_per_m2": 2.11, "asymmetry": 0.83}, "C8": {"Vzz_1e21_V_per_m2": 3.18, "asymmetry": 0.06}, "C9": {"Vzz_1e21_V_per_m2": 2.68, "asymmetry": 0.17}, "C10": {"Vzz_1e21_V_per_m2": -2.42, "asymmetry": 0.06}, "C11": {"Vzz_1e21_V_per_m2": -2.38, "asymmetry": 0.87}, "C12": {"Vzz_1e21_V_per_m2": 3.2, "asymmetry": 0.14}, "C13": {"Vzz_1e21_V_per_m2": 2.93, "asymmetry": 0.16}, "C14": {"Vzz_1e21_V_per_m2": 3.02, "asymmetry": 0.12}, "C15": {"Vzz_1e21_V_per_m2": 2.83, "asymmetry": 0.33}, "H1": {"Vzz_1e21_V_per_m2": 2.85, "asymmetry": 0.06, "isotope": "2H", "quadrupole_coupling_size_MHz": 0.197, "highest_NQR_line_MHz": 0.151}, "H2": {"Vzz_1e21_V_per_m2": 2.89, "asymmetry": 0.06, "isotope": "2H", "quadrupole_coupling_size_MHz": 0.2, "highest_NQR_line_MHz": 0.153}, "H3": {"Vzz_1e21_V_per_m2": 2.85, "asymmetry": 0.07, "isotope": "2H", "quadrupole_coupling_size_MHz": 0.197, "highest_NQR_line_MHz": 0.151}, "H4": {"Vzz_1e21_V_per_m2": 2.87, "asymmetry": 0.06, "isotope": "2H", "quadrupole_coupling_size_MHz": 0.198, "highest_NQR_line_MHz": 0.152}, "H5": {"Vzz_1e21_V_per_m2": 2.89, "asymmetry": 0.06, "isotope": "2H", "quadrupole_coupling_size_MHz": 0.2, "highest_NQR_line_MHz": 0.153}, "H6": {"Vzz_1e21_V_per_m2": 2.85, "asymmetry": 0.06, "isotope": "2H", "quadrupole_coupling_size_MHz": 0.197, "highest_NQR_line_MHz": 0.151}, "H7": {"Vzz_1e21_V_per_m2": 2.9, "asymmetry": 0.06, "isotope": "2H", "quadrupole_coupling_size_MHz": 0.2, "highest_NQR_line_MHz": 0.153}, "H8": {"Vzz_1e21_V_per_m2": 2.84, "asymmetry": 0.06, "isotope": "2H", "quadrupole_coupling_size_MHz": 0.196, "highest_NQR_line_MHz": 0.15}, "H9": {"Vzz_1e21_V_per_m2": 2.88, "asymmetry": 0.07, "isotope": "2H", "quadrupole_coupling_size_MHz": 0.199, "highest_NQR_line_MHz": 0.153}, "N": {"Vzz_1e21_V_per_m2": -8.57, "asymmetry": 0.07, "isotope": "14N", "quadrupole_coupling_size_MHz": 4.24, "highest_NQR_line_MHz": 3.25}, "I1": {"Vzz_1e21_V_per_m2": 115, "asymmetry": 0.2, "Vzz_axis": "along a (towards a neighbouring C)", "isotope": "127I", "quadrupole_coupling_size_MHz": 1918, "highest_NQR_line_MHz": 571}, "I2": {"Vzz_1e21_V_per_m2": 108, "asymmetry": 0.2, "Vzz_axis": "towards a neighbouring C", "isotope": "127I", "quadrupole_coupling_size_MHz": 1790, "highest_NQR_line_MHz": 533}}}, "structure": {"cell": {"a": 7.977, "b": 9.525, "c": 10.103, "alpha": 105.12, "beta": 97.01, "gamma": 113.4}, "sites": [["C", "2i", 0.0234, 0.2637, 0.3124], ["C", "2i", 0.0392, 0.2107, 0.5364], ["C", "2i", 0.036, 0.8286, 0.3513], ["C", "2i", 0.0663, 0.1483, 0.7534], ["C", "2i", 0.0556, 0.7639, 0.5767], ["C", "2i", 0.0784, 0.5763, 0.8108], ["C", "2i", 0.0785, 0.7233, 0.8132], ["C", "2i", 0.1752, 0.5661, 0.9289], ["C", "2i", 0.1784, 0.8603, 0.9349], ["C", "2i", 0.2086, 0.2755, 0.3254], ["C", "2i", 0.223, 0.2232, 0.5333], ["C", "2i", 0.2482, 0.1632, 0.7505], ["C", "2i", 0.2742, 0.7027, 0.0501], ["C", "2i", 0.2772, 0.8504, 0.0527], ["C", "2i", 0.3249, 0.1995, 0.6425], ["H", "2i", 0.0064, 0.1194, 0.8391], ["H", "2i", 0.0007, 0.47, 0.7164], ["H", "2i", 0.1767, 0.8412, 0.349], ["H", "2i", 0.1709, 0.4505, 0.9272], ["H", "2i", 0.178, 0.9748, 0.9383], ["H", "2i", 0.3281, 0.1448, 0.8336], ["H", "2i", 0.3463, 0.692, 0.1423], ["H", "2i", 0.3555, 0.9584, 0.1461], ["H", "2i", 0.4639, 0.2098, 0.6371], ["N", "2i", 0.3043, 0.2578, 0.4277], ["I", "2i", 0.319, 0.7621, 0.5755], ["I", "2i", 0.3521, 0.3351, 0.1686]], "relaxed_in": "r²SCAN+rVV10", "starting_structure": "a measured one from the Crystallography Open Database"}, "ground_state": {"method": "r²SCAN+rVV10", "program": "dft", "energy_above_hull_meV_per_atom": 260, "magnetic_order": "none"}, "notes_on_the_results": {"notes": ["By Löwdin's projections, I1's p orbital along the axis of Vzz holds 1.06 electrons, and the two across it 1.93 each on average; I2's p orbital along the axis of Vzz holds 1.11 electrons, and the two across it 1.93 each on average. These counts move charge from anions to cations, so they compare only between sites with like neighbours, and to about 0.03 electron. In our tests such counts followed large changes of a gradient, but not always those of about 10%.", "Where the asymmetry is near 1, Vzz's sign and axis say little."]}, "run_times": {"this_property": ["r²SCAN+rVV10 single point with electric field gradients (54 atoms, 60 k-points): 40 s on 16 vCPUs (Intel Xeon).", "r²SCAN+rVV10 single point (54 atoms, 60 k-points): 69 s on 16 vCPUs (Intel Xeon).", "Together these used 29 vCPU-minutes."]}}